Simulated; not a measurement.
{"formula": "Mg5Zn", "space_group": "Amm2", "property": "plasma frequency and Fermi velocity", "method": {"name": "r²SCAN", "program": "The DFT code and BoltzTraP2 26.3.1", "known_error": "In our tests on 28 metals, its plasma frequencies missed the measured ones by 13% in the median and were mostly too high, most of all in the magnets Fe and FeSn, at 1.7 and 2.6 times the measured."}, "notes": ["BoltzTraP2 interpolated the bands from 5360 irreducible k-points. The sums over the Fermi surface are at 300 K, without spin–orbit coupling. The plasma frequency is Drude's, unscreened. All electrons are taken to have one mean free path λ, which isn't calculated. Correlations that make electrons heavier are left out."], "values": {"plasma_frequency_eV": 6.37, "rms_fermi_velocity_1e5_m_per_s": 9.78, "resistivity_times_mean_free_path_1e-16_ohm_m2": 12.5, "lowest_plasma_frequency_eV": 5.96, "highest_plasma_frequency_eV": 6.91, "resistivity_times_mean_free_path_along_best_axis_1e-16_ohm_m2": 11.1, "resistivity_times_mean_free_path_along_worst_axis_1e-16_ohm_m2": 13.8}, "structure": {"cell": {"a": 4.974, "b": 3.15, "c": 15.918}, "sites": [["Mg", "2a", 0, 0, 0], ["Mg", "2a", 0, 0, 0.3278], ["Mg", "2a", 0, 0, 0.66], ["Mg", "2b", 0.5, 0, 0.2087], ["Mg", "2b", 0.5, 0, 0.8901], ["Zn", "2b", 0.5, 0, 0.5507]], "relaxed_in": "r²SCAN", "starting_structure": "a calculated one from the Materials Project"}, "ground_state": {"method": "r²SCAN", "program": "dft", "energy_above_hull_meV_per_atom": 46, "magnetic_order": "none"}, "notes_on_the_results": {"notes": ["The plasma frequency is 6.91 eV along a, 6.19 along b and 5.96 along c, with a root mean square of 6.37. On their own k-mesh, these sums have 0.34 states per eV and atom at the Fermi level.", "The resistivity times λ is 11.1 × 10⁻¹⁶ Ω m² along a, 13.1 along b and 13.8 along c, with a harmonic mean of 12.5."]}, "run_times": {"this_property": ["r²SCAN single point with band energies (6 atoms, 360 k-points, bands at 128 k-points): 25 s on 4 vCPUs (Intel Xeon).", "r²SCAN single point with band energies, 10 runs (6 atoms, 360 k-points): from 5 s (bands at 320 k-points) to 38 s (bands at 1,786 k-points) on 16 vCPUs, summing to 3.2 min.", "BoltzTraP2, band interpolation and Boltzmann transport, 4 runs (6 atoms, 7 bands): from 11 s (275 irreducible k-points) to 29 s (1,900 irreducible k-points) on 4 vCPUs (Intel Xeon), summing to 71 s.", "BoltzTraP2, band interpolation and Boltzmann transport (6 atoms, 7 bands, 5,360 irreducible k-points): 1.9 min on 32 vCPUs (AMD EPYC).", "Together these used 2.0 vCPU-hours."]}}